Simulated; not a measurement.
{"formula": "ZrPtPb", "space_group": "F-43m", "property": "elastic stiffness", "method": {"name": "r²SCAN, from the stresses under strains of about 1% with the atoms relaxed, at 0 K", "program": "dft", "known_error": "In our tests of r²SCAN on semiconductors and insulators without moments, the bulk modulus was typically 6% from the measured one (167 crystals), and the shear modulus 4%, mostly too high (57)."}, "notes": ["The constants are the independent ones, in Voigt's notation.", "The first three moduli are a polycrystal's, as Hill's means of Reuss's and Voigt's bounds, and they give the sound speeds and the Debye temperature. The hydrostatic bulk modulus is a single crystal's, in the limit of zero pressure. The minimum conductivity is Cahill's estimate of what vibrations alone would carry in the same solid fully disordered, at high temperature, and isn't the crystal's.", "An elastically stable crystal can still have unstable vibrations.", "The values leave out spin–orbit coupling.", "The remaining notes are on the crystal's structure and ground state.", "In an intermetallic compound, boride, carbide or silicide of a transition metal, the gap in r²SCAN can be too wide as well as too narrow.", "With spin–orbit coupling a gap in r²SCAN is usually too narrow, so it needn't be nearer the real one than the gap without."], "values": {"bulk_modulus_GPa": 134, "shear_modulus_GPa": 58.6, "young_modulus_GPa": 153, "poisson_ratio": 0.31, "elastically_stable": true, "elastic_constants_GPa": {"C11": 203, "C12": 99.6, "C44": 63.9}, "density_g_per_cm3": 12.1, "hydrostatic_bulk_modulus_GPa": 134, "bulk_modulus_bounds_GPa": [134, 134], "shear_modulus_bounds_GPa": [58.3, 59.0], "universal_anisotropy_index": 0.06, "bulk_over_shear_modulus": 2.29, "young_moduli_along_x_y_z_GPa": [137, 137, 137], "linear_compressibilities_along_x_y_z_per_TPa": [2.49, 2.49, 2.49], "longitudinal_sound_speed_km_per_s": 4.18, "transverse_sound_speed_km_per_s": 2.2, "mean_sound_speed_km_per_s": 2.46, "debye_temperature_K": 259, "minimum_lattice_thermal_conductivity_W_per_m_K": 0.6}, "structure": {"cell": {"a": 6.464}, "sites": [["Zr", "4a", 0, 0, 0], ["Pt", "4c", 0.25, 0.25, 0.25], ["Pb", "4b", 0.5, 0.5, 0.5]], "relaxed_in": "r²SCAN", "starting_structure": "a calculated one from the Alexandria database"}, "ground_state": {"method": "r²SCAN", "program": "dft", "energy_above_hull_meV_per_atom": 0, "magnetic_order": "none"}, "run_times": {"this_property": ["r²SCAN relaxation in a fixed cell for the elastic constants, 2 runs (3 atoms, 9×9×9 k-mesh, 4 steps): 23 to 31 s each on 4 vCPUs (Intel Xeon)."]}}